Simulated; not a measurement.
{"material": "amorphous SiO₂/largely crystalline HfO₂ with an oxide layer of 50% Ce and 50% Po", "family": "dipole layers between amorphous silica and largely crystalline hafnia", "design": {"dopant": "Ce", "codopant": "Po", "share": 50}, "added_cations_1e14_per_cm2": {"Ce": 3.63, "Po": 3.63}, "method": "Learned potentials made this structure. NEP89 quenched the two films, and PET-MAD relaxed them, and then, with every mass set to 25 u, melted the middle of the stack at 5000 K, held it at 3200 K for 4.5 ps, cooled it to 1400 K in 9 ps and then to 100 K, and relaxed it. r²SCAN at 500 eV (PAW, Γ point, dipole correction) then relaxed it for up to 12 steps, towards 0.12 eV/Å. Atoms tagged 0 stayed where the potentials put them, and those tagged 2 moved as one body. The undoped stacks' and crystalline oxides' values were calculated beforehand in the DFT code, with the same PAW files. A threshold shift is the vacuum step of a blank, which is the same stack with a layer of HfO₂, less this stack's.", "check_against_measurements": "This method missed its check: for six elements, differences between mean shifts were 0.32 V off, where 0.25 was allowed and predicting no change gives 0.44. That supports a large change's direction, and not its size. The other quantities are unchecked. No measured shift was compared for Ce. No measured shift was compared for Po.", "limits": "There is no silicon channel, gate metal or fixed charge, and the layer was put at the interface by hand. The potentials have no explicit long-range electrostatics. PET-MAD's energies favour large dipoles more than r²SCAN's do, so it probably exaggerates differences between layers. The slab's free faces can set its gap. The melt's height is fixed by an assumed volume for each oxide, which the added thickness mostly repeats.", "note": "This is one small glass. Its step scatters from glass to glass by 0.6 to 1.2 V, depending on the layer, so only the mean of many is a prediction. A state's shares are as the DFT code divides it among the atoms, and another division would give other shares.", "zero_of_the_shifts": "The blank only adds HfO₂ to HfO₂, which should shift nothing, yet its vacuum step lies 0.26 ± 0.05 V from that of the stack with no layer, for an unknown cause. So the zero of these shifts is unsure by about that much, and those from the blank were mostly more negative than the measured ones.", "threshold_shift_of_all_cells_V": {"mean": -0.741, "standard_error": 0.06, "cells": 122, "mean_from_the_stack_with_no_layer": -0.474}, "r2SCAN": {"vacuum_step_hafnia_less_silica_eV": -1.5, "slab_gap_eV": 0.852, "highest_filled_state_shares": {"O": 0.93, "Si": 0.01, "Hf": 0.0, "Ce": 0.0, "Po": 0.06}, "lowest_empty_state_shares": {"O": 0.04, "Si": 0.0, "Hf": 0.0, "Ce": 0.96, "Po": 0.0}, "threshold_shift_V": -0.277, "largest_force_left_eV_per_angstrom": 0.197, "dopants": {"Ce": {"effective_coordination_number": 5.62, "oxygen_bond_angstrom": 2.258, "share_of_its_oxygens_on_Si": 0.4, "share_of_its_oxygens_on_Hf": 0.5}, "Po": {"effective_coordination_number": 3.33, "oxygen_bond_angstrom": 2.034, "share_of_its_oxygens_on_Si": 0.69, "share_of_its_oxygens_on_Hf": 0.08}}, "Si_O_Si_bridges": 38, "oxygens_on_one_Si": 20, "O_O_bonds": 0}, "structure_from_the_learned_potentials": {"cell_angstrom": [10.5, 10.5, 30.0], "elements": "O O Si O Si Si Si O O O O Si O O O O O O O Si O Si O Si O Si Si O O Si O Si O O O O O Si O O Si O Si Si O O Si O O O O Si Si O O O Si O Si O O O O O O O O Si O Si Si O O O O O Hf O O Hf Hf Hf O O Hf O O O O O Hf O O Hf Hf Hf Hf O O O O O Hf O Hf O O O Hf O O O O O O O Hf Hf Hf Hf Hf O Hf Hf O O O O O O Hf O O Hf O O O Hf O O Hf O O O O Ce O O O O O O O Po Ce O Ce O O Po O O O Ce O O Po Po", "tags": "101011100100100101101010100100100100001110111010000001001110011101100010112121111111211222211212121111211221211222221111112121111111211112211111111111111111111111111111", "positions_angstrom": [[3.573, 1.323, 10.009], [4.858, 1.587, 7.647], [4.952, 6.845, 9.529], [4.294, 5.002, 6.726], [2.467, 4.54, 14.436], [8.376, 0.656, 14.044], [7.745, 4.704, 15.863], [9.667, 4.363, 6.13], [8.791, 8.791, 8.273], [3.714, 7.442, 12.886], [9.619, 6.216, 7.793], [8.195, 3.984, 6.751], [4.074, 6.027, 10.647], [8.882, 0.385, 5.179], [7.023, 5.058, 6.395], [9.989, 3.931, 10.356], [2.601, 3.229, 5.914], [1.993, 9.229, 10.062], [7.743, 2.35, 10.528], [2.325, 1.642, 6.015], [7.984, 1.024, 18.172], [7.65, 1.052, 6.025], [3.75, 1.442, 14.748], [9.894, 7.629, 8.53], [6.872, 10.352, 10.802], [5.708, 5.776, 6.983], [1.197, 8.036, 6.254], [9.526, 6.19, 12.36], [0.794, 8.129, 7.851], [0.125, 5.529, 6.7], [5.883, 7.956, 10.254], [8.999, 10.402, 8.279], [2.305, 1.253, 7.618], [1.416, 1.409, 16.194], [0.942, 1.291, 5.272], [7.701, 0.554, 7.577], [5.988, 5.991, 8.57], [3.509, 1.893, 8.525], [8.256, 8.293, 11.565], [6.056, 8.72, 12.755], [4.458, 8.876, 13.118], [0.524, 9.231, 5.402], [6.756, 8.806, 11.291], [2.154, 1.54, 14.739], [1.774, 3.044, 14.133], [8.339, 3.732, 8.348], [4.173, 6.006, 12.278], [3.242, 3.494, 8.534], [4.696, 9.592, 7.091], [5.389, 7.23, 6.321], [7.774, 2.646, 5.972], [4.857, 0.524, 6.39], [4.173, 8.086, 6.998], [1.187, 5.55, 14.498], [3.883, 7.493, 8.492], [3.593, 0.827, 5.406], [8.421, 3.737, 9.948], [4.427, 9.246, 14.665], [9.728, 7.638, 11.615], [1.544, 5.079, 7.36], [6.196, 0.616, 5.491], [3.347, 4.527, 15.777], [9.3, 1.566, 15.017], [10.156, 7.351, 10.092], [0.556, 6.672, 5.633], [9.252, 0.388, 9.815], [3.896, 10.017, 12.144], [10.387, 0.167, 5.759], [2.803, 8.039, 6.138], [2.924, 4.26, 7.129], [8.15, 0.834, 10.934], [10.269, 0.291, 7.369], [5.018, 2.775, 21.566], [8.499, 0.98, 22.012], [6.092, 4.504, 22.997], [10.046, 2.716, 19.098], [1.817, 6.25, 23.974], [5.064, 6.248, 21.428], [7.455, 5.124, 14.311], [1.472, 6.238, 20.268], [3.284, 4.621, 17.821], [3.758, 0.932, 18.404], [5.728, 5.745, 12.615], [8.485, 8.038, 22.007], [9.502, 1.001, 23.752], [7.617, 2.708, 20.337], [1.099, 4.258, 17.256], [6.09, 1.003, 23.005], [8.288, 2.751, 24.099], [3.147, 8.002, 23.936], [6.98, 6.256, 22.379], [1.68, 8.053, 16.17], [2.997, 7.958, 20.174], [1.818, 9.747, 23.978], [4.055, 7.996, 22.053], [6.981, 2.752, 22.38], [1.604, 2.782, 20.204], [8.286, 6.245, 24.094], [2.089, 6.412, 18.311], [7.817, 8.033, 18.412], [5.558, 0.914, 19.299], [0.523, 1.096, 20.738], [9.504, 4.502, 23.739], [0.286, 8.46, 12.507], [5.26, 0.4, 15.499], [3.143, 0.999, 23.925], [0.066, 2.743, 23.036], [7.153, 3.29, 16.323], [6.981, 9.753, 22.382], [8.494, 4.449, 22.011], [2.977, 4.632, 20.115], [8.286, 9.747, 24.105], [0.065, 6.249, 23.039], [0.064, 9.747, 23.047], [6.09, 8.003, 23.006], [0.778, 4.496, 24.812], [4.04, 4.514, 22.028], [4.104, 1.006, 22.102], [6.576, 9.72, 18.447], [9.033, 4.47, 20.017], [6.581, 2.663, 18.244], [7.688, 6.218, 20.442], [9.503, 8.002, 23.748], [9.06, 8.012, 20.003], [3.145, 4.503, 23.924], [2.561, 6.257, 22.114], [1.517, 0.335, 13.831], [2.532, 9.698, 22.121], [4.544, 9.814, 17.302], [2.666, 2.661, 18.438], [3.485, 8.133, 18.16], [5.006, 9.742, 21.619], [0.777, 1.002, 24.821], [9.031, 0.994, 19.99], [10.007, 6.245, 19.177], [5.128, 1.774, 17.015], [9.024, 3.517, 12.98], [1.816, 2.748, 23.972], [0.776, 7.996, 24.819], [7.571, 9.787, 20.344], [1.428, 9.782, 20.32], [8.844, 9.605, 14.362], [0.506, 4.459, 20.726], [2.537, 2.83, 22.085], [2.304, 9.863, 18.511], [6.31, 6.207, 18.595], [6.868, 9.428, 16.347], [8.724, 0.829, 12.442], [9.518, 7.578, 15.683], [7.236, 6.155, 16.491], [5.16, 4.128, 18.512], [4.419, 6.416, 17.513], [7.78, 4.444, 18.458], [0.092, 4.48, 12.292], [0.39, 6.131, 16.709], [5.327, 8.236, 19.095], [10.13, 2.524, 16.726], [6.795, 0.879, 14.298], [3.259, 4.866, 13.007], [6.928, 4.06, 12.658], [9.365, 4.574, 16.05], [9.996, 9.751, 19.398], [0.523, 7.966, 20.802], [0.729, 8.93, 14.584], [3.026, 0.999, 20.344], [7.522, 4.82, 10.796], [2.212, 0.223, 11.176], [7.599, 7.977, 15.107]]}, "structure_after_r2SCAN": {"cell_angstrom": [10.5, 10.5, 30.0], "elements": "O O Si O Si Si Si O O O O Si O O O O O O O Si O Si O Si O Si Si O O Si O Si O O O O O Si O O Si O Si Si O O Si O O O O Si Si O O O Si O Si O O O O O O O O Si O Si Si O O O O O Hf O O Hf Hf Hf O O Hf O O O O O Hf O O Hf Hf Hf Hf O O O O O Hf O Hf O O O Hf O O O O O O O Hf Hf Hf Hf Hf O Hf Hf O O O O O O Hf O O Hf O O O Hf O O Hf O O O O Ce O O O O O O O Po Ce O Ce O O Po O O O Ce O O Po Po", "tags": "101011100100100101101010100100100100001110111010000001001110011101100010112121111111211222211212121111211221211222221111112121111111211112211111111111111111111111111111", "positions_angstrom": [[3.532, 1.33, 10.017], [4.858, 1.587, 7.647], [4.956, 6.85, 9.512], [4.294, 5.002, 6.726], [2.415, 4.623, 14.399], [8.258, 0.754, 13.965], [7.711, 4.843, 15.798], [9.667, 4.363, 6.13], [8.791, 8.791, 8.273], [3.687, 7.493, 12.802], [9.619, 6.216, 7.793], [8.195, 3.984, 6.751], [4.102, 6.008, 10.615], [8.882, 0.385, 5.179], [7.023, 5.058, 6.395], [9.951, 3.935, 10.387], [2.601, 3.229, 5.914], [2.156, 9.106, 9.997], [7.678, 2.391, 10.49], [2.325, 1.642, 6.015], [7.993, 1.172, 18.078], [7.65, 1.052, 6.025], [3.638, 1.432, 14.717], [9.894, 7.629, 8.53], [6.855, 10.383, 10.756], [5.708, 5.776, 6.983], [1.197, 8.036, 6.254], [9.55, 6.269, 12.372], [0.794, 8.129, 7.851], [0.125, 5.529, 6.7], [5.865, 7.988, 10.209], [8.999, 10.402, 8.279], [2.305, 1.253, 7.618], [1.32, 1.473, 16.128], [0.942, 1.291, 5.272], [7.701, 0.554, 7.577], [5.988, 5.991, 8.57], [3.509, 1.893, 8.525], [8.225, 8.303, 11.508], [6.023, 8.755, 12.689], [4.43, 8.909, 13.089], [0.524, 9.231, 5.402], [6.74, 8.838, 11.238], [2.056, 1.617, 14.673], [1.723, 3.13, 14.105], [8.339, 3.732, 8.348], [4.128, 6.039, 12.243], [3.242, 3.494, 8.534], [4.696, 9.592, 7.091], [5.389, 7.23, 6.321], [7.774, 2.646, 5.972], [4.857, 0.524, 6.39], [4.173, 8.086, 6.998], [1.111, 5.588, 14.467], [3.883, 7.493, 8.492], [3.593, 0.827, 5.406], [8.389, 3.772, 9.95], [4.523, 9.224, 14.654], [9.718, 7.703, 11.599], [1.544, 5.079, 7.36], [6.196, 0.616, 5.491], [3.338, 4.636, 15.706], [9.264, 1.497, 14.999], [10.167, 7.372, 10.091], [0.556, 6.672, 5.633], [9.247, 0.418, 9.805], [3.818, 10.107, 12.219], [10.387, 0.167, 5.759], [2.803, 8.039, 6.138], [2.924, 4.26, 7.129], [8.116, 0.886, 10.886], [10.269, 0.291, 7.369], [5.003, 2.91, 21.474], [8.476, 1.112, 21.921], [6.072, 4.636, 22.907], [10.047, 2.838, 19.0], [1.798, 6.383, 23.883], [5.057, 6.376, 21.328], [7.476, 5.291, 14.238], [1.458, 6.369, 20.176], [3.264, 4.755, 17.754], [3.736, 1.055, 18.323], [5.654, 5.746, 12.651], [8.457, 8.173, 21.913], [9.483, 1.134, 23.661], [7.612, 2.84, 20.244], [1.073, 4.382, 17.171], [6.071, 1.136, 22.914], [8.269, 2.884, 24.008], [3.127, 8.134, 23.845], [6.96, 6.389, 22.288], [1.45, 8.193, 15.97], [2.993, 8.075, 20.103], [1.798, 9.88, 23.887], [4.045, 8.13, 21.98], [6.961, 2.885, 22.289], [1.596, 2.911, 20.116], [8.267, 6.378, 24.004], [2.06, 6.576, 18.203], [7.816, 8.156, 18.319], [5.552, 1.054, 19.198], [0.504, 1.233, 20.66], [9.484, 4.635, 23.648], [0.213, 8.616, 12.474], [5.205, 0.486, 15.433], [3.123, 1.132, 23.834], [0.046, 2.876, 22.945], [7.117, 3.412, 16.199], [6.961, 9.886, 22.292], [8.469, 4.577, 21.919], [2.954, 4.773, 19.995], [8.266, 9.88, 24.014], [0.045, 6.382, 22.948], [0.045, 9.88, 22.956], [6.07, 8.136, 22.915], [0.758, 4.629, 24.721], [4.027, 4.648, 21.955], [4.092, 1.138, 22.02], [6.58, 9.854, 18.373], [9.024, 4.598, 19.93], [6.558, 2.783, 18.142], [7.693, 6.338, 20.353], [9.483, 8.134, 23.657], [9.053, 8.141, 19.917], [3.125, 4.636, 23.833], [2.552, 6.378, 22.022], [1.398, 0.484, 13.713], [2.525, 9.832, 22.035], [4.518, 9.935, 17.231], [2.652, 2.781, 18.343], [3.513, 8.26, 18.131], [4.997, 9.873, 21.52], [0.757, 1.134, 24.73], [9.02, 1.127, 19.911], [9.997, 6.376, 19.091], [5.114, 1.888, 16.912], [9.011, 3.598, 13.021], [1.797, 2.881, 23.881], [0.756, 8.129, 24.728], [7.568, 9.927, 20.247], [1.414, 9.915, 20.241], [8.573, 9.646, 14.171], [0.489, 4.584, 20.639], [2.527, 2.968, 21.991], [2.286, 9.971, 18.429], [6.307, 6.32, 18.544], [6.861, 9.584, 16.284], [8.686, 0.945, 12.39], [9.348, 7.706, 15.576], [7.126, 6.259, 16.426], [5.148, 4.244, 18.43], [4.402, 6.54, 17.461], [7.792, 4.547, 18.345], [0.051, 4.544, 12.282], [0.365, 6.304, 16.598], [5.339, 8.368, 19.029], [10.078, 2.683, 16.668], [6.693, 1.074, 14.191], [3.157, 4.935, 12.947], [6.921, 4.142, 12.67], [9.325, 4.708, 15.999], [9.99, 9.885, 19.312], [0.509, 8.097, 20.723], [0.386, 9.26, 14.573], [3.01, 1.123, 20.25], [7.514, 4.866, 10.825], [2.196, 0.127, 11.08], [7.422, 8.063, 15.06]]}, "run_times": ["melt and quench of 2 cells with the learned potential PET-MAD, 64 runs (168 atoms): 2,161 to 6,933 s each on 4 vCPUs (AMD EPYC, Intel Xeon).", "r²SCAN relaxation, 127 runs (168 atoms): 713 to 6,654 s each on 16 vCPUs (AMD EPYC, Intel Xeon).", "HSE06 single point, 4 runs (168 atoms): 959 to 1,657 s each on 16 vCPUs (AMD EPYC, Intel Xeon).", "r²SCAN relaxation, with no result as it passed its time limit: 21,604 s on 16 vCPUs (Intel Xeon)."]}